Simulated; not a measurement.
{"formula": "BaCa2Ag", "space_group": "Immm", "property": "Bader charges", "method": {"name": "r²SCAN, with Bader's analysis of the density", "program": "our DFT code", "known_error": "In our tests on over 100 crystals, our DFT code's and VASP's mean charges of an element differed by 0.01 e in the median, and by about 0.3 e at most, in perchlorates, where our DFT code's match a calculation with all the electrons."}, "notes": ["A Bader charge is not an oxidation state: in a salt it's usually smaller, and in an alloy it also counts how the atoms share the space.", "Our own script averages the atoms' charges, and gives any maximum of the density on a bond between two like atoms of a non-metal or metalloid to those atoms.", "Electrons between the atoms, as in an electride, count as an atom's unless the density has a maximum there."], "structure": {"cell": {"a": 3.885, "b": 6.168, "c": 12.882}, "sites": [["Ba", "2a", 0, 0, 0], ["Ca", "4j", 0.5, 0, 0.3096], ["Ag", "2c", 0.5, 0.5, 0]], "relaxed_in": "r²SCAN", "starting_structure": "a calculated one from the Alexandria database"}, "values": {"mean_charges_e": {"Ba": 0.9, "Ca": 0.56, "Ag": -2.02}, "mean_basin_volumes_Å3": {"Ba": 36.7, "Ca": 33.2, "Ag": 51.2}}, "ground_state": {"method": "r²SCAN", "program": "our DFT code", "energy_above_hull_meV_per_atom": 62, "magnetic_order": "none"}, "notes_on_the_results": {"notes": ["The remaining notes are on the crystal's structure and ground state.", "Another structure of this formula, one from Alexandria in space group Cmcm, lies 28 meV per atom below the crystal."]}, "run_times": {"this_property": ["Our DFT code, r²SCAN single point with Bader charges (4 atoms, 1,536 k-points): 42 s on 4 vCPUs (Intel Xeon)."]}}